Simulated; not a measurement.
{"formula": "BaYCuTe3", "space_group": "Cmcm", "property": "point defect", "of": {"defect": "Y on Ba's site"}, "method": {"name": "r²SCAN+rVV10 supercell at one k-point, searched from several starting structures in PBEsol, corrected for its size, and set against HSE06's band edges", "program": "VASP 6.6.1, with our DFT code for the band edges and the permittivity, and pydefect 0.10.1 for the correction"}, "notes": ["Charges from +1 to −1 were calculated, in a supercell of 48 atoms whose images lie 9.9 Å apart. There, at one mean-value k-point, away from Γ, VASP relaxed eleven defect structures with PBEsol, and then, with r²SCAN+rVV10, the best at each charge that the defect held. A relaxation stops, often at its first step in the second functional, once it is predicted to gain under 4 meV more in the first or 8 meV in the second, and that gain is counted. One that runs out of steps may have up to 50 meV left. The size correction (after Kumagai and Oba) uses a static permittivity of 13.5 to 17.6 by axis.", "Only the nearest neighbours are listed, so longer bonds may be left out.", "The remaining notes are on the crystal's structure and ground state.", "r²SCAN+rVV10 puts Cu's and Ag's filled d levels too high, so such a compound's gap is typically 0.6 to 1.1 eV too narrow, and can close.", "With spin–orbit coupling a gap in r²SCAN+rVV10 is usually too narrow, so it needn't be nearer the real one than the gap without."], "caution": "Some of these results are doubtful; see the notes after them.", "values": {"host_band_gap_eV": 1.16, "stable_charges": [1, 0], "transition_levels": [{"charges": "+1/0", "above_valence_band_eV": 1.13, "below_conduction_band_eV": 0.03, "kind": "shallow donor"}], "formation_energy_with_fermi_level_at_valence_band_top_eV": {"+1": 0.36, "0": 1.49}, "formation_energy_with_fermi_level_in_mid_gap_eV": 0.94, "growth_for_these_energies": {"favours_the_defect": "most", "chemical_potentials_from_elements_at_0_K_eV": {"Y": -3.74, "Ba": -4.21}, "in_equilibrium_with": ["elemental Cu", "solid Y₂Te₃ from the Materials Project"]}, "opposite_growth": {"chemical_potentials_from_elements_at_0_K_eV": {"Y": -4.44, "Ba": -4.16}, "in_equilibrium_with": ["solid BaTe from the Materials Project", "solid BaTe₂ from the Materials Project", "solid Cu₅Te₄ from our own calculations"], "adds_to_formation_energy_eV": 0.75}}, "structure": {"cell": {"a": 4.41, "b": 14.79, "c": 11.355}, "sites": [["Ba", "4c", 0, 0.2507, 0.25], ["Y", "4a", 0, 0, 0], ["Cu", "4c", 0, 0.5334, 0.25], ["Te", "4c", 0, 0.9306, 0.25], ["Te", "8f", 0, 0.3625, 0.5613]], "relaxed_in": "r²SCAN+rVV10", "starting_structure": "a measured one from the Crystallography Open Database"}, "ground_state": {"method": "r²SCAN+rVV10", "program": "our DFT code", "energy_above_hull_meV_per_atom": 0, "magnetic_order": "none"}, "notes_on_the_results": {"notes": ["Aligned by the mean electrostatic potential, HSE06's valence-band top lies 0.36 eV below r²SCAN+rVV10's, and its conduction-band bottom 0.06 eV above r²SCAN+rVV10's, whose gap is 0.74 eV with the supercell's settings. These values leave out spin–orbit coupling, which narrows the ground state's gap by 0.19 eV. Unless it is said below, a deep level stays put while those edges move, so its depth changes by that edge's shift.", "The level (+1/0) is shallow: no deeper state of its electron was found by a search that began in PBEsol, and a hydrogen-like model with a calculated band mass of 0.51 free-electron masses binds it by roughly 0.029 eV.", "At a charge of +1, it has 8 Te at 3.16 to 4.05 Å and 2 Cu at 3.55 to 3.74 Å, where Ba had 8 Te at 3.46 to 3.90 Å and 3 Cu at 3.90 to 4.18 Å (of which 1 Cu is now 4.54 Å away), and lies 0.3 Å off the site.", "At a charge of −1 the extra electrons spread widely from each of the search's usual starting structures that settled in PBEsol, whose conduction band lies too low. So four distorted starting structures were relaxed again at a k-point where that band lies 0.51 eV higher. None gave a settled structure with those electrons localised in the gap. A DX centre isn't ruled out.", "With the Fermi level at the valence-band top, the formation energy is 3.05 eV at a charge of −1. By these runs that charge is never stable, and in a larger cell the defect may not keep it."], "on_the_method": {"known_error": "This sort of defect wasn't checked systematically, but donors' levels deeper than 0.1 eV were 0.4 eV from measured ones on average, and anion vacancies' 0.6 eV; formation energies were 0.5 eV off for Schottky and Frenkel pairs, nearly all in halides, and a like calculation of neutral oxygen vacancies was 0.8 eV off."}}, "run_times": {"this_property": ["Our DFT code, r²SCAN single point, 2 runs (12 atoms): 10 s (24 k-points) and 18 s (120 k-points) on 4 vCPUs (AMD EPYC).", "Our DFT code, r²SCAN single point with band energies (12 atoms, 80 k-points, bands at 82 k-points): 15 s on 16 vCPUs (AMD EPYC).", "Our DFT code, r²SCAN single point with band energies (12 atoms, 80 k-points, bands at 17 k-points): 11 s on 4 vCPUs (AMD EPYC).", "Our DFT code, HSE06 single point with band energies (12 atoms, 48 k-points, bands at 1 k-point): 3.0 min on 16 vCPUs (AMD EPYC).", "Our DFT code, HSE06 single point (12 atoms, 48 k-points): 2.6 min on 16 vCPUs (AMD EPYC).", "Our DFT code, r²SCAN single point with band energies (12 atoms, 81 k-points, bands at 4 k-points): 20 s on 4 vCPUs (AMD EPYC).", "Our DFT code, r²SCAN DFPT Γ-point phonons, permittivity and Born charges with their ground state (12 atoms, 80 k-points, 605-point k-mesh for the density and further k-points of its own for the field's response): 2.7 min on 16 vCPUs (AMD EPYC).", "pydefect, finite-size charge corrections, 12 runs: 2 to 5 s each on 4 vCPUs (AMD EPYC), summing to 41 s.", "Its runs, timed or not, include those on the perfect crystal, and any on an element, but not those behind its hull of competing phases."]}}